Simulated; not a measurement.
{"series": "added Br (2 for each (1×1) cell), on bare B2 (110) faces of the class: metal", "what_changes": "the material, and with it the slab's cell and thickness", "about": "These values are gathered from the members' own records, and the series may have further members that aren't given here. A pair of members is compared in the methods that have both. The methods disagree on it if two put it in opposite orders, each by more than any stated margin, and it's otherwise too close to tell if one is within that margin. Signs are counted likewise. A percentage is null where the mean size is within the margin. Agreement between methods doesn't show that they're right.", "quantities": [{"quantity": "the mean energy of 1/2 Br₂(g) → Br(surface), in eV", "methods_and_checks": ["r²SCAN+rVV10, on the lowest structures that a search on learned potentials and DFT's relaxations found. A mean or a change counts from the starting surface. RPBE and rev-vdW-DF2 are single points on the r²SCAN+rVV10 structures and lattice, and of those only rev-vdW-DF2 has dispersion. The cell keeps the untreated lattice, so a modified layer can be strained. Energies have no zero-point, thermal or spin–orbit terms, and none is a barrier. Against measurements, r²SCAN+rVV10 overbound atoms on metals by a mean 12% of their bonds (28% for halogens), where RPBE erred by 5%, and its shifts of levels were off by 38%. Both missed our marks."], "members": [{"member": "bare NiAl(110), at 17.3 per nm²", "note": "Back bonds broken in the cell: 22. Added atoms that lie beneath a neighbour: 5. Atoms other than H, N, O, S and halogens that lie over 1.2 Å from the starting places that they best match: 3 Al (up to 6.6 Å; 3 lifted by over 1.5 Å, and at most 6.2) and 2 Ni (up to 2.6 Å). New bonds among the surface's own atoms: 5 Ni–Ni and 1 Al–Ni. Its own record lists a doubt.", "r²SCAN+rVV10": -1.57, "RPBE": -1.0, "rev-vdW-DF2": -1.41}, {"member": "bare RuAl(110), at 16.0 per nm²", "note": "Back bonds broken in the cell: 33. Added atoms that lie beneath a neighbour: 5. Atoms other than H, N, O, S and halogens that lie over 1.2 Å from the starting places that they best match: 4 Al (up to 6.9 Å; 4 lifted by over 1.5 Å, and at most 6.4) and 4 Ru (up to 2.5 Å). With so many moved, another matching of the atoms could give far fewer broken and new bonds. New bonds among the surface's own atoms: 13 Ru–Ru. Its own record lists a doubt.", "r²SCAN+rVV10": -1.66, "RPBE": -1.14, "rev-vdW-DF2": -1.51}], "agreement": {"margin": 0.03, "all methods": {"on_each_member's_sign": {"agree": 2, "disagree": 0}, "on_each_pair's_order": {"agree": 1, "disagree": 0}}, "RPBE against r²SCAN+rVV10": {"on_each_member's_sign": {"agree": 2, "disagree": 0}, "on_each_pair's_order": {"agree": 1, "disagree": 0}, "mean_difference": 0.545, "mean_absolute_difference_as_percent_of_the_mean_size": 33.7, "mean_absolute_difference_in_changes_between_members_as_percent_of_their_mean_size": 55.6}, "rev-vdW-DF2 against r²SCAN+rVV10": {"on_each_member's_sign": {"agree": 2, "disagree": 0}, "on_each_pair's_order": {"agree": 1, "disagree": 0}, "mean_difference": 0.155, "mean_absolute_difference_as_percent_of_the_mean_size": 9.6, "mean_absolute_difference_in_changes_between_members_as_percent_of_their_mean_size": 11.1}}}, {"quantity": "the change of the work function, in eV", "methods_and_checks": ["r²SCAN+rVV10, on the lowest structures that a search on learned potentials and DFT's relaxations found. A mean or a change counts from the starting surface. RPBE and rev-vdW-DF2 are single points on the r²SCAN+rVV10 structures and lattice, and of those only rev-vdW-DF2 has dispersion. The cell keeps the untreated lattice, so a modified layer can be strained. Energies have no zero-point, thermal or spin–orbit terms, and none is a barrier. Against measurements, r²SCAN+rVV10 overbound atoms on metals by a mean 12% of their bonds (28% for halogens), where RPBE erred by 5%, and its shifts of levels were off by 38%. Both missed our marks. A rebuilt layer's shift of levels depends on the structure that its search ended in, which all the methods share. In 76 such layers a second search moved it by a mean 22% (0.24 eV) in r²SCAN+rVV10, and by up to 2 eV, with a change of sign. It moved 78 plain overlayers' shifts by a mean 4%, and seven of those by 0.05 to 0.5 eV."], "members": [{"member": "bare NiAl(110), at 17.3 per nm²", "note": "Its own record lists a doubt.", "r²SCAN+rVV10": 2.06, "RPBE": 1.98, "rev-vdW-DF2": 1.93}, {"member": "bare RuAl(110), at 16.0 per nm²", "note": "Its own record lists a doubt.", "r²SCAN+rVV10": 1.11, "RPBE": 1.11, "rev-vdW-DF2": 1.0}], "agreement": {"margin": 0.03, "all methods": {"on_each_member's_sign": {"agree": 2, "disagree": 0}, "on_each_pair's_order": {"agree": 1, "disagree": 0}}, "RPBE against r²SCAN+rVV10": {"on_each_member's_sign": {"agree": 2, "disagree": 0}, "on_each_pair's_order": {"agree": 1, "disagree": 0}, "mean_difference": -0.04, "mean_absolute_difference_as_percent_of_the_mean_size": 2.5, "mean_absolute_difference_in_changes_between_members_as_percent_of_their_mean_size": 8.4}, "rev-vdW-DF2 against r²SCAN+rVV10": {"on_each_member's_sign": {"agree": 2, "disagree": 0}, "on_each_pair's_order": {"agree": 1, "disagree": 0}, "mean_difference": -0.12, "mean_absolute_difference_as_percent_of_the_mean_size": 7.6, "mean_absolute_difference_in_changes_between_members_as_percent_of_their_mean_size": 2.1}}}]}